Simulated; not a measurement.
{"formula": "NaRhF4", "space_group": "P2_1/c", "property": "band gap", "method": {"name": "HSE06, without phonons or spin–orbit coupling, but for the values that name the coupling", "program": "dft", "known_error": "In our tests on 13 compounds of Ru, Rh or Os without moments, to which it gave under 2.3 eV, HSE06's gap was always wider than the measured one, by 0.35 eV on average."}, "notes": ["If this gap lies between the filled and the empty d levels of Rh, excitations within that shell can absorb light far below it.", "Coordinates of k are in the reciprocal axes of the conventional cell."], "values": {"band_gap_eV": 3.17, "gap_type": "direct", "valence_top_at": "zone-boundary point k = (0.5, 0, 0)", "conduction_bottom_at": "zone-boundary point k = (0.5, 0, 0)", "least_direct_gap_eV": 3.17, "band_gap_with_spin_orbit_eV": 3.11}, "structure": {"cell": {"a": 5.678, "b": 4.966, "c": 5.255, "beta": 97.45}, "sites": [["Na", "2a", 0, 0, 0], ["Rh", "2d", 0.5, 0, 0.5], ["F", "4e", 0.1833, 0.1393, 0.3772], ["F", "4e", 0.3776, 0.6728, 0.3008]], "relaxed_in": "r²SCAN", "starting_structure": "a calculated one from the Open Quantum Materials Database"}, "ground_state": {"method": "r²SCAN", "program": "dft", "energy_above_hull_meV_per_atom": 12, "band_gap_eV": 1.41, "magnetic_order": "none"}, "notes_on_the_results": {"notes": ["The conduction bands are as low at Γ, to within 0.01 eV.", "The gap with spin–orbit coupling is HSE06's, less the 0.06 eV that the coupling takes from the gap in r²SCAN on this structure.", "The remaining notes are on the crystal's structure and ground state.", "The crystal lies 12 meV per atom above another structure of this formula, one built by analogy with a form of NaSbF₄, in space group P2_1/c too but with its atoms arranged differently."]}, "run_times": {"this_property": ["HSE06 single point with band energies (12 atoms, 108 k-points, bands at 5 k-points): 24 s on 16 vCPUs (Intel Xeon).", "r²SCAN+SOC single point with band energies (12 atoms, 60 k-points, with a search for the band edges over many further k-points): 9 s on 16 vCPUs (Intel Xeon).", "Together these used 8.8 vCPU-minutes.", "Of these, the runs added for a study of the band edges with spin–orbit coupling (methods run: r²SCAN+SOC) used 2.4 vCPU-minutes.", "A calculation may also rest on runs that weren't added for it."]}}